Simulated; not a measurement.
{"property": "adsorption energy", "adsorbate": "Sn(NMe2)4", "adsorbate_name": "tetrakis(dimethylamido)tin", "adsorbate_formula": "C8H24N4Sn", "surface": "bare anatase TiO₂(101)", "series": ["Adsorption of the compounds M(NMe2)4 on bare anatase TiO₂(101), changing the central atom M", "Adsorption of Sn(NMe2)4 on bare oxides, changing the oxide"], "definition": "The energy of the slab with one adsorbate, less those of the relaxed clean slab and the free adsorbate, so that a negative one means binding. It has no zero-point, thermal or spin–orbit term.", "method": "Plane-wave PAW DFT, with a dipole correction and Gaussian smearing of 0.01 eV, extrapolated to none. r²SCAN+rVV10 relaxed the slabs at a cutoff of 570 eV with the Γ point. rev-vdW-DF2, RPBE-D3, HSE06-D3 and ωB97M-V are self-consistent single points on those structures, at 510 eV (570 for ωB97M-V). D3 is the dftd3 library's, with zero damping for RPBE and Becke–Johnson damping for HSE06. The free adsorbate is in a box, at Γ, relaxed from a conformer that the learned potential OrbMol chose. The DFT code's cutoffs are the middle of a smooth edge, and its single points have its search for lower electronic states. The slab's runs have no spin, and that with the adsorbate was tested for a magnetic state.", "slab": "The slab was cut from the bulk crystal, with 4 corrugated layers, of which the lowest is held. Its back is bare and relaxed. Its pattern was then repeated in a wider cell. Its cell has 160 O and 80 Ti, and one adsorbate on one side, which is 0.52 per nm².", "search": "The learned potential PET-MAD with D3 and another learned potential proposed poses from 240 starts and 48 further moves. DFT took a few steps in 10 trials, and went on to relax 4. The search was for the whole molecule, and didn't look for its reactions, whose products may lie much lower. Starts were put in contact, so a barrier may lie between the gas and a structure here.", "known_errors": "Against 25 measured energies of small molecules on bare MgO, TiO₂ and ZnO, r²SCAN+rVV10 passed our check. It missed them by 0.12 eV on average (20% of their mean), always binding too strongly, and changes between like cases by 0.08 eV (23%). The other methods' errors in the energies were 9% in rev-vdW-DF2, 17% in RPBE-D3, 24% in HSE06-D3 and 19% in ωB97M-V. None of those adsorbates had Sn, so this case counts as unchecked. In 76 adsorptions of molecules on silicon and, less often, its oxide and nitride, mostly weak ones, the mean differences from our values corrected to CCSD(T) were 8% (0.05 eV) for r²SCAN+rVV10, 10% for rev-vdW-DF2, 12% for ωB97M-V, 15% for RPBE-D3 and 17% for HSE06-D3. In 70 random cases, two searches that were at least as thorough as this one differed by over 0.05 eV in five (by up to 1.2 eV, or about 50%), and in a sixth only one of them found a minimum with the molecule whole. So a lower structure is missed in a few per cent or more. In 25 cases, 1.3 to 2 times the area moved the energy by 0.02 eV on average (1%), and 0.19 at most. In 27 cases on nine crystalline faces, a slab half as thick again moved it by 0.01 eV on average (1%) and 0.08 at most, but on rutile TiO₂(110) the thickness moved it by up to 0.3 eV (12%).", "adsorption_energy_eV": {"r²SCAN+rVV10": -2.5, "rev-vdW-DF2": -2.09, "RPBE-D3": -2.2, "HSE06-D3": -2.62, "ωB97M-V": -2.54}, "agreement": "The 5 functionals agree on the sign. They span 0.53 eV, or 21% of r²SCAN+rVV10's value.", "log10_of_the_desorption_rate_per_s": {"about": "Only an estimate, which takes the binding energy for the barrier. Its prefactor of 1e16 per second is assumed, and could be off by two or three powers of ten. Each 0.1 eV of error in the energy is about another, and r²SCAN+rVV10 mostly binds too strongly, so the true rate is probably higher, and may lie outside the range. A reaction may come first.", "150 °C": {"r²SCAN+rVV10": -14, "range_over_the_functionals": [-15, -9]}, "300 °C": {"r²SCAN+rVV10": -6, "range_over_the_functionals": [-7, -2]}}, "in_r²SCAN+rVV10": {"geometry": {"about": "A bond here is a distance within 0.4 Å of the sum of two covalent radii, or 0.3 Å with H.", "binding": "2 of its N are each bonded to 1 Ti of the surface.", "bonds_to_the_surface": {"adsorbate N (which had bonds to 2 C and 1 Sn) to surface Ti (which had bonds to 5 O)": {"ang": [2.27, 2.27], "bond_index_ICOBI": [0.36, 0.35]}}, "height_of_its_lowest_N_over_the_outermost_O_ang": 1.56, "its_most_changed_bonds_free_and_adsorbed_ang": {"Sn–N": [[2.033, 2.154], [2.033, 2.148], [2.033, 2.037], [2.033, 2.034]], "C–N": [[1.45, 1.482], [1.451, 1.481], [1.451, 1.48], [1.451, 1.479]], "C–H": [[1.102, 1.09], [1.098, 1.088], [1.102, 1.093], [1.102, 1.093]]}, "largest_move_in_the_slab_but_for_H_ang": {"Ti": 0.21}, "shortest_distance_to_its_periodic_images_ang": 7.12}, "parts_of_the_energy_eV": {"straining_the_slab": 0.63, "straining_the_adsorbate": 0.83, "joining_the_two_in_those_shapes": -3.96}, "rVV10's_term_within_the_whole_eV": -0.93, "bader_charges_e": {"net_on_the_adsorbate's_atoms": 0.27, "at_its_closest_bonds_before_and_after": {"adsorbate N (which had bonds to 2 C and 1 Sn)": [-1.24, -1.18], "surface Ti (which had bonds to 5 O)": [2.3, 2.33]}}, "dipole_of_the_free_adsorbate_debye": 0.0, "shift_of_the_vacuum_level_on_adsorption_eV": -0.92, "other_relaxed_structures": [{"binding": "2 of its N are each bonded to 1 Ti of the surface; its Sn is bonded to 1 O of the surface.", "closest_bonds": ["adsorbate N (which had bonds to 2 C and 1 Sn) to surface Ti (which had bonds to 5 O), 2.16 Å", "adsorbate N (which had bonds to 2 C and 1 Sn) to surface Ti (which had bonds to 5 O), 2.24 Å"], "energy_from_the_same_zero_eV": -2.46}], "structure": {"about": "In Å, from the slab's nearest atom, with z along the outward normal.", "cell_ang": [[15.273, 0.0, 0.0], [-6.36, 12.664, 0.0], [0.0, 0.0, 37.0]], "adsorbate": ["Sn -0.18 5.43 2.40", "C -2.34 7.37 2.31", "N -2.06 6.11 1.59", "C -3.12 5.15 1.96", "H -3.32 7.74 2.00", "H -1.60 8.13 2.07", "H -2.37 7.20 3.40", "H -2.96 4.18 1.49", "H -4.08 5.54 1.61", "H -3.18 5.03 3.05", "C 1.89 3.33 2.26", "N 0.59 3.58 1.60", "C -0.29 2.45 1.95", "H 2.62 4.08 1.98", "H 2.26 2.35 1.94", "H 1.78 3.30 3.35", "H -0.32 2.30 3.03", "H -1.30 2.60 1.56", "H 0.11 1.54 1.49", "C -0.46 5.83 5.40", "N -0.72 4.93 4.30", "C -1.60 3.85 4.71", "H 0.11 5.33 6.20", "H 0.12 6.69 5.07", "H -1.39 6.20 5.85", "H -1.09 3.18 5.42", "H -1.95 3.26 3.87", "H -2.49 4.25 5.23", "C 1.54 8.00 2.10", "N 1.19 6.85 2.89", "C 2.34 6.35 3.62", "H 0.68 8.43 1.61", "H 2.29 7.74 1.32", "H 2.00 8.75 2.75", "H 2.08 5.49 4.24", "H 2.71 7.14 4.29", "H 3.18 6.06 2.96"], "nearest_atoms_of_the_slab": ["O 0.00 0.00 0.00", "O -2.83 2.57 -0.01", "O -0.66 7.66 0.04", "Ti -1.87 6.45 -0.64", "Ti 0.93 3.89 -0.63", "O -5.64 5.11 0.01", "O 2.00 5.24 0.09", "O 2.01 2.24 -0.59", "Ti 2.98 8.98 -0.84", "O -3.62 7.34 -0.58", "O 4.05 7.35 -0.62", "O 1.25 9.88 -0.62", "O 1.69 7.55 -1.43", "O -0.80 4.80 -0.60", "O -3.16 5.01 -1.35", "O -0.36 2.47 -1.34", "Ti 0.78 0.91 -1.42", "Ti 0.01 8.50 -1.43", "O -3.59 10.16 0.04", "Ti -4.82 5.97 -1.41", "Ti -2.02 3.46 -1.44", "O 4.80 2.56 0.05", "O 4.05 10.17 0.04", "Ti 2.78 5.97 -1.38", "Ti 3.75 1.36 -0.84", "Ti -4.67 8.98 -0.85", "Ti -3.90 1.38 -0.88", "Ti -1.10 -1.15 -0.87"]}}, "orbital_levels_from_the_vacuum_eV": {"about": "A thin slab's edges differ from a thick crystal's, and may be those of either face. An empty level within 1.2 eV of the vacuum is left out.", "r²SCAN+rVV10": {"clean_slab_over_the_whole_zone": {"highest_filled": -7.74, "lowest_empty": -5.0}, "free_adsorbate": {"highest_filled": -4.72}, "with_the_adsorbate_on_the_mesh": {"highest_filled": -5.07, "lowest_empty": -4.08, "shares_of_those_on_the_adsorbate": [0.99, 0.0]}}, "HSE06": {"clean_slab_over_the_whole_zone": {"highest_filled": -8.47, "lowest_empty": -4.59}, "free_adsorbate": {"highest_filled": -5.41}, "with_the_adsorbate_on_the_mesh": {"highest_filled": -5.73, "lowest_empty": -3.69, "shares_of_those_on_the_adsorbate": [0.99, 0.0]}}}, "runs_below": "They are those on the slab with its adsorbate, and any that ran out of memory. The references' had like inputs, and are left out with their warnings. The first steps were stopped after six on purpose, which the DFT code can call a failure.", "run_times": ["run in the DFT code that needed more memory, 9 runs: 44 to 563 s each on 8 vCPUs (AMD EPYC, Intel Xeon).", "relaxations with a learned potential, and not DFT (277 atoms): 101 s on one shared H100.", "search for poses with the learned potential PET-MAD-S 1.6.0 and D3 (277 atoms): 7,517 s on 16 vCPUs (AMD EPYC).", "r²SCAN+rVV10 first steps from several poses in the DFT code, 3 runs (277 atoms): 568 to 1,407 s each on 16 vCPUs (AMD EPYC, Intel Xeon).", "r²SCAN+rVV10 relaxation, 4 runs (277 atoms): 314 to 850 s each on 16 vCPUs (AMD EPYC).", "r²SCAN+rVV10 single point, 2 runs (277 atoms): 507 to 693 s each on 16 vCPUs (AMD EPYC).", "rev-vdW-DF2 and RPBE single points (277 atoms): 180 s on 8 vCPUs (AMD EPYC).", "HSE06 single point (277 atoms): 38 s on one H200.", "ωB97M-V single point (277 atoms): 81 s on one H200."]}